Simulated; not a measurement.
{"formula": "InN", "space_group": "P6_3mc", "property": "a dopant's or impurity's charge states, levels and formation energy", "of": {"defect": "interstitial Ar"}, "series": ["Guests between the atoms in InN (P6_3mc)", "Ar between the atoms in different crystals"], "results": {"r²SCAN": {"method": {"name": "r²SCAN supercell at one k-point, searched from several starting structures in PBEsol, corrected for its size, and set against HSE06's band edges, with the energies of the states that are stable or nearly so from a larger supercell of 140 atoms at four k-points", "program": "VASP 6.6.1 for the supercells and the alignment of the band edges, and our DFT code for the host's permittivities, gap in HSE06 and competing phases, with our own scripts for the search, the relaxations and the size correction", "known_error": "As it's run here, against 10 measured levels of interstitials (all in Si or Ge), this method was 0.08 eV off on average, or 7% of the gap (18% at worst), where guessing mid-gap is 27% off. Any that it didn't find in the gap (2) count as at its edge. That passed our mark. For impurities of all sorts it missed our pass mark in Ge, since it lacked over a fifth of the levels and it often mistook the change from one guest to another: 29 levels were 24% of the gap off on average, and mostly too high. The tests of the method as it's run here weren't blind: the calculation, and our rules for which values count, were refined after results on those cases had been seen, though nothing was fitted to them. Formation energies were checked only for 8 interstitial 3d metals in Si, and were 0.43 eV (16%) from measured ones on average, and mostly too low.", "formation_energies": "They are VASP's, all lowered by 0.09 eV, which is our DFT code's difference from it on single points at a charge of 0, each with its own elements. That is because VASP's PAW files here are lighter."}, "values": {"host_band_gap_in_HSE06_eV": 0.68, "stable_charges": [0], "transition_levels": [], "formation_energy_with_fermi_level_at_valence_band_top_eV": {"0": 6.19}, "formation_energy_with_fermi_level_in_mid_gap_eV": 6.19, "growth_for_these_energies": {"favours_the_defect": "most", "chemical_potentials_from_elements_at_0_K_eV": {"Ar": 0.0}, "in_equilibrium_with": ["elemental Ar"]}}, "bader_charges": {"method": "Bader's partition of r²SCAN's density in our DFT code, on VASP's structures and spins, in units of e. They are usually much smaller than formal charges.", "by_the_cell's_charge": {"0": {"guest": -0.1, "nearest_neighbours": [{"element": "In", "count": 5, "mean_charge": 1.55, "in_the_perfect_crystal": 1.55}, {"element": "N", "count": 5, "mean_charge": -1.54, "in_the_perfect_crystal": -1.55}]}}}, "second_code": {"method": "Our DFT code repeated the stable states in r²SCAN as single points on VASP's structures and spins, with its own PAW files and its own energies of the elements. It then searched each for a lower electronic state, with the spin free and the atoms held. The structures, the band edges, any change in a larger supercell and any hydrogen-like estimate are taken from the first calculation, so those aren't checked.", "formation_energy_from_the_elements_in_mid_gap": {"VASP_eV": 6.28, "dft_eV": 6.19, "difference_as_percent": -1.4}, "search_by_charge": {"0": "It found no state more than 0.05 eV lower."}}}, "HSE06": {"method": {"name": "HSE06 supercell at one k-point, with the atoms relaxed from where r²SCAN left them after a search in PBEsol, and corrected for its size, with r²SCAN's changes of energy in a larger supercell of 140 atoms at four k-points", "program": "Our DFT code, after the semilocal runs in VASP 6.6.1, with our own scripts for the search, the relaxations and the size correction", "known_error": "As it's run here, against 9 measured levels of interstitials (all in Si or Ge), this method was 0.13 eV off on average, or 12% of the gap (28% at worst), where guessing mid-gap is 26% off. Any that it didn't find in the gap (2) count as at its edge. That missed our pass mark, since it lacked over a fifth of the levels. It gave no value for 1 more. For impurities of all sorts it missed our pass mark in Ge, since it lacked over a fifth of the levels and it often mistook the change from one guest to another: 30 levels were 24% of the gap off on average, and mostly too high. The tests of the method as it's run here weren't blind: the calculation, and our rules for which values count, were refined after results on those cases had been seen, though nothing was fitted to them."}, "values": {"host_band_gap_eV": 0.68, "stable_charges": [0], "transition_levels": []}}, "DD-RSH-CAM": {"method": {"name": "DD-RSH-CAM supercell at one k-point, with the atoms relaxed from where r²SCAN left them after a search in PBEsol, and corrected for its size, with r²SCAN's changes of energy in a larger supercell of 140 atoms at four k-points", "program": "Our DFT code, after the semilocal runs in VASP 6.6.1, with our own scripts for the search, the relaxations and the size correction", "known_error": "As it's run here, against 9 measured levels of interstitials (all in Si or Ge), this method was 0.23 eV off on average, or 20% of the gap (54% at worst), and mostly too high, where guessing mid-gap is 26% off. Any that it didn't find in the gap (2) count as at its edge. That missed our pass mark, since it lacked over a fifth of the levels. It gave no value for 1 more. For impurities of all sorts it missed our pass mark in Ge, since it lacked over a fifth of the levels and it often mistook the change from one guest to another: 30 levels were 23% of the gap off on average, and mostly too high. The tests of the method as it's run here weren't blind: the calculation, and our rules for which values count, were refined after results on those cases had been seen, though nothing was fitted to them."}, "values": {"host_band_gap_eV": 0.68, "stable_charges": [0], "transition_levels": []}}}, "agreement": "The functionals r²SCAN, HSE06 and DD-RSH-CAM agree that this defect stays neutral, with no donor or acceptor level. These results aren't independent: the hybrids start from r²SCAN's structures and spins, or from each other's, and try no other charge, and r²SCAN takes HSE06's band edges.", "formation_energy_from_the_elements_in_mid_gap": {"about": "The guest comes from its element at 0 K, and any atom that it replaces returns to its own, so no compound limits their chemical potentials. The Fermi level is in the middle of HSE06's gap, and each method has its own lowest charge there. The elements have r²SCAN's structures and magnetic orders in each method, but for weak moments and moves worth under 0.05 eV, and any change that r²SCAN found in a larger supercell is added in each. Unless it's noted otherwise, the r²SCAN and rev-vdW-DF2 values are VASP's, shifted by our DFT code's difference from it on single points in r²SCAN. The HSE06 value comes from the same code and supercells as its levels, with no dispersion forces. The rev-vdW-DF2 value comes from single points in VASP on r²SCAN's structures and spins, at each charge within 0.5 eV of the lowest in r²SCAN. HSE06's and rev-vdW-DF2's formation energies haven't been checked against measurements.", "r²SCAN": {"program": "VASP, shifted towards our DFT code", "charge": 0, "energy_eV": 6.19}, "HSE06": {"program": "our DFT code", "charge": 0, "energy_eV": 6.39, "by_charge_with_fermi_level_at_valence_band_top_eV": {"0": 6.39}}, "rev-vdW-DF2": {"program": "VASP, shifted towards our DFT code", "charge": 0, "energy_eV": 5.96}, "agreement": {"on_the_sign": "they agree", "spread_eV": 0.43, "spread_as_percent_of_the_mean_size": 7}}, "explaining_quantities": {"about": "These are for the first supercell, and the charges that came out stable, except those whose energy is only an estimate. Each functional relaxes from the last one's structure, and stops once it's predicted to gain under 8 meV more (16 in r²SCAN, after its first step), so distances may be a few hundredths of an Å off its own minimum, or still the last one's. One k-point can split bonds that should be equal, by as much as 6% for a soft centre in a narrow gap, and so a splitting of that size doesn't show a real distortion. A guest's move off its site may be false too. Orbitals are Kohn–Sham ones at the supercell's one k-point, which misses the band edges, and count from that functional's own valence-band top with no correction for the cell's charge, so they aren't transition levels. The nearest atoms needn't all be bonded.", "host_band_edges_on_r²SCAN's_structure_with_the_mean_potentials_aligned": {"r²SCAN": {"valence_band_top_eV": 0.0, "conduction_band_bottom_eV": 0.08}, "HSE06": {"valence_band_top_eV": -0.49, "conduction_band_bottom_eV": 0.19}}, "host_static_permittivity_in_HSE06_principal_values": [12.0, 12.0, 13.5], "r²SCAN": {"moments_and_shares": "within VASP's atomic spheres", "by_charge": {"0": {"nearest_atoms_Å": {"In": [2.52, 2.8, 2.8, 2.88, 2.88], "N": [2.54, 2.8, 2.81, 2.84, 2.84]}, "largest_move_of_a_host_atom_Å": 1.21, "the_cell's_moment_μB": 0, "highest_filled_orbital": {"eV": 0.17, "percent_on_the_guest": 5}, "lowest_empty_orbital": {"eV": 1.37, "percent_on_the_guest": 0}}}}, "HSE06": {"moments_and_shares": "Hirshfeld's and Voronoi's, in our DFT code", "by_charge": {"0": {"nearest_atoms_Å": {"In": [2.51, 2.78, 2.78, 2.87, 2.87], "N": [2.53, 2.77, 2.78, 2.83, 2.83]}, "largest_move_of_a_host_atom_Å": 1.18, "the_cell's_moment_μB": 0, "highest_filled_orbital": {"eV": 0.11, "percent_on_the_guest": 4}, "lowest_empty_orbital": {"eV": 1.98, "percent_on_the_guest": 0}}}}, "DD-RSH-CAM": {"moments_and_shares": "Hirshfeld's and Voronoi's, in our DFT code", "by_charge": {"0": {"nearest_atoms_Å": {"In": [2.51, 2.78, 2.78, 2.87, 2.87], "N": [2.54, 2.78, 2.78, 2.83, 2.83]}, "largest_move_of_a_host_atom_Å": 1.18, "the_cell's_moment_μB": 0, "highest_filled_orbital": {"eV": 0.07, "percent_on_the_guest": 4}, "lowest_empty_orbital": {"eV": 2.14, "percent_on_the_guest": 0}}}}}, "structure": {"host": {"relaxed_in": "r²SCAN", "relaxed_by": "our DFT code", "cell": {"a": 3.547, "c": 5.722}, "sites": [["In", "2b", "1/3", "2/3", 0], ["N", "2b", "1/3", "2/3", 0.3794]], "starting_structure": "a measured one from the Crystallography Open Database"}, "defect_in_r²SCAN": {"supercell_vectors_Å": [[10.642, 0.0, 0.0], [5.321, 9.217, 0.0], [0.0, 0.0, 11.444]], "the_16_nearest_atoms_from_the_guest_by_charge_Å": {"0": [["In", 0.0, 1.15, -2.24], ["N", 0.0, 1.12, 2.28], ["In", 1.87, 0.08, 2.08], ["In", -1.88, 0.08, 2.07], ["N", -1.87, 0.07, -2.08], ["N", 1.88, 0.06, -2.08], ["N", -1.81, -1.9, 1.08], ["N", 1.81, -1.91, 1.09], ["In", 1.83, -1.91, -1.14], ["In", -1.83, -1.91, -1.14], ["In", 0.0, -2.95, 1.71], ["N", 0.0, -2.94, -1.73], ["In", 0.0, 3.2, 1.94], ["N", 0.0, 3.24, -1.97], ["N", 3.5, 1.11, 1.07], ["N", -3.5, 1.11, 1.07]]}}}, "notes": {"on all the methods": ["Charges from +2 to −2 were calculated, in a supercell of 72 atoms whose images lie 10.6 Å apart. There, at one mean-value k-point, away from Γ, VASP relaxed 36 defect structures with PBEsol, and then, with r²SCAN, the best at each charge that the defect held. A relaxation stops, often at its first step in the second functional, once it is predicted to gain under 4 meV more in the first or 8 meV in the second (16 after its first step), and that gain is counted. One that runs out of steps may have up to 50 meV left. The size correction (after Kumagai and Oba) uses a static permittivity of 12.0 to 13.5 by axis, from our DFT code's perturbation theory with HSE06. That permittivity may not be converged. Of the structures in PBEsol, 24 began from random places, at a charge of 0. An earlier best structure at each such charge was also relaxed further in PBEsol, towards a tolerance of 0.2 meV. Where PBEsol left other forms near the best there, the lowest few were relaxed in r²SCAN too. That stage, with its finds carried to nearby charges, lowered the first supercell's own state by 0.57 eV at 0. Since the first supercell's size can decide between close structures, one more of them, at a charge of 0, was relaxed in r²SCAN in a larger one too. No clearly lower state came of that.", "Only its likeliest places and some random ones were calculated, so a lower one may have been missed.", "A guest that takes a host atom's site, and leaves that atom between the others, can count as this defect too, but the search often misses such forms. The values aren't compared with those of the two as separate defects, which may cost less.", "Only the nearest neighbours are listed, so longer bonds may be left out.", "Every value leaves out spin–orbit coupling.", "The host was relaxed with its symmetry kept. On a coarser k-mesh that both codes took, VASP's gap with the supercell's PAW files differs from our DFT code's in HSE06 by −0.010 eV (−1.4%), and in DD-RSH-CAM by +0.002 eV (+0.3%).", "DD-RSH-CAM's share of exact exchange comes from the electronic permittivity in HSE06, since r²SCAN nearly closes the gap, and wasn't made self-consistent. Fitted to the screening in the random-phase approximation on r²SCAN's bands, its inverse range is 1.35 Å⁻¹.", "The search can still miss a lower structure. In 91 settled defects of a random sample, twelve further random starting structures at each charge that they held lowered the least energy at some Fermi level by over 0.1 eV in 11, in r²SCAN's first supercell. The median of those falls was 0.4 eV (17% of the gap), and the largest 1.9 eV. Counting unstable charges too, 27 of 424 states fell by over 0.1 eV. This record's search had one more round than was tested there, and how often that still misses a structure wasn't measured.", "To scale any error here, 0.1 eV is 15% of this crystal's gap in HSE06. The tests and other runs of ours that the methods' notes cite mostly used earlier builds of the programs."], "on r²SCAN": ["Aligned by the mean electrostatic potential, HSE06's valence-band top lies 0.49 eV below r²SCAN's, and its conduction-band bottom 0.11 eV above r²SCAN's, whose gap is 0.08 eV with the supercell's settings. Unless it is said below, a deep level stays put while those edges move, so its depth changes by that edge's shift.", "With r²SCAN, VASP also relaxed the states that are stable or nearly so in a larger supercell, of 140 atoms whose images lie 13.6 Å apart, and corrected them likewise. That changed their energies by +0.14 eV at 0. In that cell they and the perfect crystal were last relaxed with four k-points in place of one, which by itself changed their energies by up to 0.01 eV. The results include those changes, while the structures are the first cell's. Any other charge takes the change of the nearest one that was repeated. Counting from the valence-band top, the first cell alone gave no level in the gap. A still larger cell might move the formation energy by up to as much again, either way.", "The defect is neutral at every Fermi level, with no level in the gap.", "At a charge of 0, it has 5 In at 2.52 to 2.88 Å and 5 N at 2.54 to 2.84 Å, and one N atom has moved 1.2 Å away from it.", "The chemical potentials rest on energies at 0 K in r²SCAN, by our DFT code, of the elements, the host and any competing phases, each relaxed within its symmetry and searched for lower magnetic states in small cells. Those phases were picked from lists of known and predicted crystals by earlier calculations and learned potentials' estimates, so one may have been missed. Unmeasured cells that seem to be only the host with a little of the guest weren't counted."], "on HSE06": ["Our DFT code then relaxed the perfect cell and one of the defect's structures in HSE06, on the same lattice. The perfect cell's atoms hardly moved. The valence-band top and the gap of 0.68 eV are HSE06's by our DFT code for the crystal's own cell, whose atoms were relaxed likewise, but on a k-mesh and with its symmetry kept. That hardly changed the gap.", "At each structure's end our DFT code searched for a lower electronic state, with the net spin free. The atoms were held in that search, so it can miss a state that is lower only once they have moved. For the states that count it found none more than 0.03 eV lower.", "With r²SCAN, VASP also relaxed the states that are stable or nearly so in a larger supercell, of 140 atoms whose images lie 13.6 Å apart, and corrected them likewise. That changed their energies by +0.14 eV at 0. In that cell they and the perfect crystal were last relaxed with four k-points in place of one, which by itself changed their energies by up to 0.01 eV. HSE06 wasn't run in that cell, and its energies at those charges are given the same changes. Any other charge takes the change of the nearest one that was repeated.", "The defect is neutral at every Fermi level, with no level found in the gap. No positive state was found to be stable in the gap. No negative state was found to be stable in the gap.", "Counting from the valence-band top, the study from r²SCAN's energies, in the same gap, has no level in the gap.", "At a charge of 0, it has 5 In at 2.51 to 2.87 Å and 5 N at 2.53 to 2.83 Å, and one N atom has moved 1.2 Å away from it.", "The defect's own relaxation in HSE06 gained 0.04 eV at 0."], "on DD-RSH-CAM": ["Our DFT code then relaxed the perfect cell and one of the defect's structures in DD-RSH-CAM, on the same lattice. The perfect cell's atoms hardly moved. The valence-band top and the gap of 0.68 eV are DD-RSH-CAM's by our DFT code for the crystal's own cell, whose atoms were relaxed likewise, but on a k-mesh and with its symmetry kept. That hardly changed the gap. DD-RSH-CAM's share of exact exchange falls from 100% at short range to 14% at long range, which is the inverse of the crystal's electronic permittivity, and is half way between at 0.4 Å.", "At each structure's end our DFT code searched for a lower electronic state, with the net spin free. The atoms were held in that search, so it can miss a state that is lower only once they have moved. For the states that count it found none more than 0.03 eV lower.", "With r²SCAN, VASP also relaxed the states that are stable or nearly so in a larger supercell, of 140 atoms whose images lie 13.6 Å apart, and corrected them likewise. That changed their energies by +0.14 eV at 0. In that cell they and the perfect crystal were last relaxed with four k-points in place of one, which by itself changed their energies by up to 0.01 eV. DD-RSH-CAM wasn't run in that cell, and its energies at those charges are given the same changes. Any other charge takes the change of the nearest one that was repeated.", "The defect is neutral at every Fermi level, with no level found in the gap. No positive state was found to be stable in the gap. No negative state was found to be stable in the gap.", "Counting from the valence-band top, the study from r²SCAN's energies, in HSE06's gap of 0.7 eV, has no level in the gap.", "At a charge of 0, it has 5 In at 2.51 to 2.87 Å and 5 N at 2.54 to 2.83 Å, and one N atom has moved 1.2 Å away from it.", "The defect's own relaxation in DD-RSH-CAM gained 0.03 eV at 0."]}, "run_times": ["HSE06 single point, with a search for lower states, in our DFT code (72 atoms): 283 s on 8 vCPUs (AMD EPYC).", "HSE06 relaxation, with a search for lower states, in our DFT code, 2 runs (72 to 73 atoms): 118 to 543 s each on 8 vCPUs (AMD EPYC).", "HSE06 band edges of the host in our DFT code (4 atoms): 7 s on 16 vCPUs (AMD EPYC).", "HSE06 relaxation of the host's own cell in our DFT code (4 atoms): 11 s on 8 vCPUs (AMD EPYC).", "DD-RSH-CAM single point, with a search for lower states, in our DFT code (72 atoms): 389 s on 8 vCPUs (AMD EPYC).", "DD-RSH-CAM relaxation, with a search for lower states, in our DFT code, 2 runs (72 to 73 atoms): 257 to 683 s each on 8 vCPUs (AMD EPYC).", "DD-RSH-CAM band edges of the host in our DFT code, 2 runs (4 atoms): 10 to 19 s each on 16 vCPUs (AMD EPYC, Intel Xeon).", "DD-RSH-CAM relaxation of the host's own cell in our DFT code (4 atoms): 12 s on 8 vCPUs (AMD EPYC).", "HSE06 single point of a reference in our DFT code (1 atoms): 11 s on 8 vCPUs (AMD EPYC).", "r²SCAN single point, with a search for lower states, in our DFT code, 2 runs (72 to 73 atoms): 39 to 93 s each on 8 vCPUs (AMD EPYC, Intel Xeon).", "r²SCAN single point of a reference in our DFT code (1 atoms): 6 s on 8 vCPUs (AMD EPYC)."]}